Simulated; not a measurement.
{"formula": "Ca2PdP3", "space_group": "Fmmm", "property": "electric field gradients and quadrupole couplings", "method": {"name": "r²SCAN", "program": "dft", "known_error": "In our tests on 74 crystals, 83 quadrupole couplings of various elements lay typically 10% from the measured ones, and within 25% four times in five, though small ones can be far off."}, "notes": ["The gradients are for atoms at rest. Vzz is the tensor's principal value of largest size. A coupling is the size of eQVzz/h, for the isotope's tabulated quadrupole moment Q (Stone, IAEA, INDC(NDS)-0833, 2021). A site's number counts its element's sites in the structure's order."], "caution": "Some of these results are doubtful; see the notes after them.", "structure": {"cell": {"a": 8.266, "b": 8.778, "c": 13.16}, "sites": [["Ca", "8f", 0.25, 0.25, 0.25], ["Ca", "8g", 0.2453, 0, 0], ["Pd", "8i", 0, 0, 0.3244], ["P", "8i", 0, 0, 0.147], ["P", "16m", 0, 0.2276, 0.4171]], "relaxed_in": "r²SCAN", "starting_structure": "a calculated one from the Alexandria database"}, "values": {"sites": {"Ca1": {"Vzz_1e21_V_per_m2": 0.73, "asymmetry": 0.7, "Vzz_axis": "along b", "isotope": "43Ca", "quadrupole_coupling_size_MHz": 0.725, "highest_NQR_line_MHz": 0.147}, "Ca2": {"Vzz_1e21_V_per_m2": 3.33, "asymmetry": 0.06, "Vzz_axis": "along b", "isotope": "43Ca", "quadrupole_coupling_size_MHz": 3.28, "highest_NQR_line_MHz": 0.703}, "Pd": {"Vzz_1e21_V_per_m2": null}, "P1": {"Vzz_1e21_V_per_m2": 15.3, "asymmetry": 0.09}, "P2": {"Vzz_1e21_V_per_m2": -5.81, "asymmetry": 0.73}}}, "ground_state": {"method": "r²SCAN", "program": "dft", "energy_above_hull_meV_per_atom": 115, "magnetic_order": "none"}, "notes_on_the_results": {"notes": ["In 10²¹ V/m², Vzz comes out as −11.1 (asymmetry 0.70) at Pd. That isn't given as a value, since it's what is left of large parts that cancel, on which our codes have disagreed.", "At P1 and P2, a coarser mesh of k-points may change the gradient by up to a quarter, or by 0.04 × 10²¹ V/m² where it is small.", "The remaining notes are on the crystal's structure and ground state.", "Another structure of this formula, one built by analogy with a form of Ba₂PdP₃, in space group P2_1/c, lies 56 meV per atom below the crystal."]}, "run_times": {"this_property": ["r²SCAN single point with electric field gradients, 2 runs (12 atoms): 12 s (768 k-points) and 13 s (400 k-points) on 16 vCPUs (Intel Xeon)."]}}